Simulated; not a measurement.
{"formula": "PbPd2Pa2S6", "space_group": "P-1", "property": "spin–orbit splittings at the band edges", "method": {"name": "r²SCAN with spin–orbit coupling", "program": "dft", "known_error": "In our tests on 11 semiconductors with no atom heavier than tellurium, r²SCAN's split-off energies were typically 5% under the measured ones (in Carrier and Wei, arXiv:cond-mat/0403409), while its gaps are usually too narrow, and its spin splittings have had only one test against measurement (Sakano et al., arXiv:1205.3005)."}, "notes": ["The bands, and so the gap, were made self-consistent with spin–orbit coupling, with no atom moved.", "The crystal has an inversion, which with time reversal keeps every level twofold, so no band's spins are split.", "Coordinates of k are in the reciprocal axes of the conventional cell.", "The remaining notes are on the crystal's structure and ground state.", "Few compounds of Pa have been made, so a missing competing phase is likelier than usual.", "With spin–orbit coupling a gap in r²SCAN is usually too narrow, so it needn't be nearer the real one than the gap without."], "caution": "The crystal's structure or ground state is in some doubt; see the notes after the results.", "values": {"r²SCAN_gap_without_the_coupling_eV": 0.86, "r²SCAN_gap_with_the_coupling_eV": 0.76, "valence_top_at": "near k = (0.44, 0.42, 0.39)", "conduction_bottom_at": "near k = (0.19, −0.11, 0.27)", "valence_spin_splitting_meV": 0, "valence_spin_splitting_coefficient_α_eV_Å": 0, "conduction_spin_splitting_meV": 0, "conduction_spin_splitting_coefficient_α_eV_Å": 0}, "structure": {"cell": {"a": 6.986, "b": 7.012, "c": 7.353, "alpha": 62.64, "beta": 61.34, "gamma": 61.82}, "sites": [["Pb", "1a", 0, 0, 0], ["Pd", "2i", 0.4425, 0.7947, 0.6406], ["Pa", "2i", 0.3314, 0.3345, 0.0011], ["S", "2i", 0.0906, 0.7027, 0.7614], ["S", "2i", 0.2771, 0.5639, 0.2384], ["S", "2i", 0.4605, 0.0715, 0.7596]], "relaxed_in": "r²SCAN", "starting_structure": "a calculated one from the Alexandria database"}, "ground_state": {"method": "r²SCAN", "program": "dft", "energy_above_hull_meV_per_atom": 33, "magnetic_order": "none"}, "notes_on_the_results": {"notes": ["Without the coupling, neither edge is a threefold level that lies clear of the other bands, so no split-off energy is given.", "The remaining notes are on the crystal's structure and ground state.", "Spin–orbit coupling narrows the gap in r²SCAN little, if at all. In our tests on such compounds of Pb, Bi or Po, that gap was typically 20 to 30% narrower than HSE06's, which may itself be too wide."]}, "run_times": {"this_property": ["r²SCAN+SOC single point with band energies (11 atoms, 60 k-points, with a search for the band edges over many further k-points): 19 s on 16 vCPUs (Intel Xeon)."]}}